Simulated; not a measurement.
{"formula": "LaMg3Zn2", "space_group": "C2/m", "property": "Bader charges", "method": {"name": "r²SCAN, with Bader's analysis of the density", "program": "our DFT code", "known_error": "In our tests on over 100 crystals, our DFT code's and VASP's mean charges of an element differed by 0.01 e in the median, and by about 0.3 e at most, in perchlorates, where our DFT code's match a calculation with all the electrons."}, "notes": ["Sites are numbered by element in the order of the structure's list, and are given only where an element's atoms differ by 0.05 e or more.", "A Bader charge is not an oxidation state: in a salt it's usually smaller, and in an alloy it also counts how the atoms share the space.", "Our own script averages the atoms' charges, and gives any maximum of the density on a bond between two like atoms of a non-metal or metalloid to those atoms.", "Electrons between the atoms, as in an electride, count as an atom's unless the density has a maximum there."], "structure": {"cell": {"a": 16.655, "b": 4.505, "c": 8.205, "beta": 116.62}, "sites": [["La", "4i", 0.148, 0, 0.0658], ["Mg", "4i", 0.0445, 0, 0.3712], ["Mg", "4i", 0.3144, 0, 0.5519], ["Mg", "4i", 0.4006, 0, 0.3036], ["Zn", "4i", 0.2007, 0, 0.7143], ["Zn", "4i", 0.4806, 0, 0.841]], "relaxed_in": "r²SCAN", "starting_structure": "a calculated one from the Alexandria database"}, "values": {"mean_charges_e": {"La": 1.36, "Mg": 1.15, "Zn": -2.4}, "charges_of_unlike_sites_e": {"Mg1": 1.09, "Mg2": 1.21, "Mg3": 1.15, "Zn1": -2.62, "Zn2": -2.19}, "mean_basin_volumes_Å3": {"La": 26.7, "Mg": 10.7, "Zn": 39.4}}, "ground_state": {"method": "r²SCAN", "program": "our DFT code", "energy_above_hull_meV_per_atom": 31, "magnetic_order": "none"}, "run_times": {"this_property": ["Our DFT code, r²SCAN single point with Bader charges (12 atoms, 384 k-points): 19 s on 16 vCPUs (AMD EPYC)."]}}